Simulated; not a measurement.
{"formula": "KYP2O7", "space_group": "Cmcm", "property": "orbital make-up of the electronic states", "method": {"name": "r²SCAN, with Löwdin's projections of the states", "program": "our DFT code", "known_error": "In our tests on 61 crystals, our DFT code and VASP agreed within 0.05 eV on a centre and 1 point on a share nine times in ten, but another choice of orbitals often changes a share by 10 to 60% of itself, and typically moves a centre by 0.1 eV, or by 0.3 for an early metal's d and 0.7 for a metal's p."}, "notes": ["Our DFT code projects the states on free atoms' orbitals, made orthogonal by Löwdin's method, and our own script averages over energy, so counts and shares are approximate.", "A shell's centre is the mean energy of the middle 80% of its filled states, over all its element's atoms, and its marks are the means around their 10% and 90% points. Its count includes its share of the bonds, so a formally empty shell has one too.", "What a shell has below the lowest energy that is counted, as in the 2s bands of N, O and F, is left out, so its count can be short.", "Energies are from the valence-band top, and states are counted down to −12 eV, or −17 for K 3p. A shell may have gaps between its marks, so its centre is a mean and needn't be a level. Weight in a distant band can pull a mark far out, and the centre too.", "The shares of the highest filled and the lowest empty state are means over any states that are degenerate with them. Those within 0.3 eV can differ, since a flatter band nearby can outweigh that state.", "The d shell of Y is wide enough to take in part of the neighbours' states, so its weight in the filled states can be too high.", "The remaining notes are on the crystal's structure and ground state.", "The gap in r²SCAN is typically 20 to 30% too narrow, by our tests."], "caution": "Some of these results are doubtful; see the notes after them.", "structure": {"cell": {"a": 5.744, "b": 9.21, "c": 12.212}, "sites": [["K", "4c", 0, 0.3027, 0.25], ["Y", "4a", 0, 0, 0], ["P", "8f", 0, 0.3574, 0.6293], ["O", "4c", 0, 0.719, 0.25], ["O", "8f", 0, 0.2301, 0.552], ["O", "16h", 0.2197, 0.4486, 0.6242]], "relaxed_in": "r²SCAN", "starting_structure": "a calculated one from the Materials Project"}, "values": {"filled_shells": {"K 3p": {"electrons_per_atom": 6.0, "centre_eV": -11.48, "lower_mark_eV": -11.5, "upper_mark_eV": -11.4}, "Y 4d": {"electrons_per_atom": 1.1, "centre_eV": -3.29, "lower_mark_eV": -6.2, "upper_mark_eV": -0.9}, "P 3p": {"electrons_per_atom": 1.1, "centre_eV": -4.88, "lower_mark_eV": -8.2, "upper_mark_eV": -2.3}, "O 2p": {"electrons_per_atom": 5.0, "centre_eV": -2.5, "lower_mark_eV": -5.9, "upper_mark_eV": -0.5}}, "shares_within_0.3_eV_of_the_valence_band_top_percent": {"O 2p": 98, "Y 4d": 1, "the rest": 1}, "shares_within_0.3_eV_of_the_conduction_band_bottom_percent": {"O 2p": 2, "Y 4d": 1, "P 3p": 1, "the rest": 97}, "shares_of_the_highest_filled_state_percent": {"O 2p": 99, "the rest": 1}, "shares_of_the_lowest_empty_state_percent": {"O 2p": 1, "the rest": 99}}, "ground_state": {"method": "r²SCAN", "program": "our DFT code", "energy_above_hull_meV_per_atom": 14, "magnetic_order": "none"}, "notes_on_the_results": {"notes": ["The highest energy at which K 3p holds most of the states is −11.41 eV, and the next band begins 1.95 eV above that.", "The rest of the states lies in shells that aren't named, such as most elements' outer s, or in no orbital, as between the atoms. At the conduction-band bottom it is so large that the named shells are a poor description. Most metals' empty p shells aren't projected on, so their neighbours' counts and shares take in part of that weight."]}, "run_times": {"this_property": ["Our DFT code, r²SCAN single point with density of states (22 atoms, 75 k-points, 720-point k-mesh for the density of states): 20 s on 16 vCPUs (AMD EPYC)."]}}